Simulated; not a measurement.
{"formula": "Fr2K2OI2", "space_group": "I4/mmm", "property": "refractive index and optical absorption", "method": {"name": "r²SCAN+rVV10 by independent particles, moved to HSE06's gap, without excitons, local fields, phonons or spin–orbit coupling", "program": "dft", "known_error": "In our tests on 54 crystals with direct gaps over 1.2 eV, it missed the refractive index measured below the gap by 3% on average, while Abbe numbers were about a quarter too high, and absorption near the edge was often only half the measured."}, "notes": ["If p, d or f levels of I form a band edge, spin–orbit coupling mixes them, which can brighten a weak or forbidden transition, though not one that parity forbids, and can shrink the spread between polarisations.", "The onsets share the error of HSE06's gap. In our tests on 150 semiconductors to which it gave 1 to 4 eV, HSE06 missed the measured gap by 0.3 eV on average, and was up to about 1 eV too narrow in ionic ones.", "The remaining notes are on the crystal's structure and ground state.", "Nearly all the compounds of Fr from which the hull is built are copies of like elements' compounds, so a missing competing phase is likelier than usual.", "The gap in r²SCAN+rVV10 is typically 20 to 30% too narrow, by our tests."], "values": {"refractive_index_at_long_wavelengths": 1.78, "electronic_permittivity": 3.16, "refractive_index_at_589_nm": 1.85, "refractive_index_at_589_nm_by_polarisation": {"across c": 1.79, "along c": 1.96}, "birefringence_at_long_wavelengths": 0.102, "birefringence_at_589_nm": 0.171, "abbe_number": null, "onset_of_direct_absorption_at_1_per_μm_eV": 2.46, "onset_above_band_gap_eV": 0.1, "onset_of_direct_absorption_at_10_per_μm_eV": 4.22, "direct_absorption_at_589_nm_per_μm": 0, "efficiency_of_an_ideal_solar_cell_0.5_μm_thick_by_direct_absorption_percent": 11.8}, "structure": {"cell": {"a": 5.486, "c": 18.712}, "sites": [["Fr", "4e", 0, 0, 0.1506], ["K", "4c", 0, 0.5, 0], ["O", "2a", 0, 0, 0], ["I", "4e", 0, 0, 0.3723]], "relaxed_in": "r²SCAN+rVV10", "starting_structure": "a guess, made by putting other elements into another crystal's structure, with its cell estimated from like compounds, by learned potentials and a fit to DFT's volumes"}, "ground_state": {"method": "r²SCAN+rVV10", "program": "dft", "energy_above_hull_meV_per_atom": 10, "magnetic_order": "none"}, "notes_on_the_results": {"notes": ["Every transition is moved up by 0.80 eV, which makes the least direct gap 2.36 eV, as in HSE06. That is also its band gap.", "The transition across r²SCAN+rVV10's least direct gap, at Γ, is weak: its Kane energy 2|p|²/m is 0.57 eV, as a mean over polarisations (0.00 across c and 1.7 along c). The first transition at that point whose mean Kane energy is 1 eV or more lies 2.93 eV higher.", "Some polarisation reaches 1 per μm at 2.38 eV, and at 3.67 eV all of them do, a spread of 1.30 eV. By axis, it is first reached at 3.67 eV across c and 2.38 eV along c.", "Up to 9 eV, the mean ε₂, smoothed by 0.1 eV, has peaks of 0.69 at 3.8 eV, 0.76 at 4.3 eV, 3.5 at 6.8 eV and 5.0 at 8.0 eV.", "The mean index rises by 0.0647 from 656 to 486 nm, for an Abbe number of 13.1, which doesn't count, since the crystal absorbs at or near those wavelengths.", "Sunlight (AM1.5G) offers 8.1 mA/cm² above the band gap of 2.36 eV, of which a film 500 nm thick on a mirror, with no reflection at its front, absorbs 6.2. With only the radiative loss of a perfect absorber with that gap, a film's efficiency would be 11.8%."]}, "run_times": {"this_property": ["HSE06 single point with band energies (7 atoms, 75 k-points, bands at 4 k-points): 32 s on 32 vCPUs (Intel Xeon).", "r²SCAN+rVV10 single point with independent-particle optics, 2 runs (7 atoms, 75 k-points): 38 s (1 k-point for the optics, 16 empty bands) and 2.3 min (48 empty bands, k·p interpolation between the k-points) on 4 vCPUs (Intel Xeon).", "Together these used 29 vCPU-minutes."]}}